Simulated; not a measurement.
{"formula": "KPbGaF6", "space_group": "P312", "property": "band gap", "method": {"name": "HSE06, without phonons or spin–orbit coupling, but for the values that name the coupling", "program": "dft", "known_error": "In our tests on ten halides of Tl or Pb, HSE06 without spin–orbit coupling missed the measured gap by 0.3 eV on average, either way."}, "notes": ["HSE06's band edges were sought on its k-mesh, at points where the ground state's bands lie at or near their edges, and where its own levels pointed to a narrower gap. So a place that symmetry doesn't fix is usually taken from those bands, and is only rough.", "The change that spin–orbit coupling makes to the gap is from HSE06 made self-consistent with it.", "In our tests on five halides of Tl or Pb, HSE06's gap with the coupling was 0.4 to 1.0 eV narrower than the measured one.", "Coordinates of k are in the reciprocal axes of the conventional cell."], "values": {"band_gap_eV": 5.71, "gap_type": "indirect", "valence_top_at": "near k = (0.32, 0.32, 0.29)", "conduction_bottom_at": "A", "least_direct_gap_eV": 6.0, "least_direct_gap_at": "A", "band_gap_with_spin_orbit_eV": 5.4, "least_direct_gap_with_spin_orbit_eV": 5.69}, "structure": {"cell": {"a": 5.933, "c": 5.23}, "sites": [["K", "1a", 0, 0, 0], ["Pb", "1d", "1/3", "2/3", 0.5], ["Ga", "1f", "2/3", "1/3", 0.5], ["F", "6l", 0.403, 0.0665, 0.7055]], "relaxed_in": "r²SCAN", "starting_structure": "a calculated one from the Alexandria database"}, "ground_state": {"method": "r²SCAN", "program": "dft", "energy_above_hull_meV_per_atom": 65, "band_gap_eV": 4.76, "band_gap_with_spin_orbit_eV": 4.46, "magnetic_order": "none"}, "run_times": {"this_property": ["HSE06 single point with band energies, 2 runs (9 atoms, bands at 1 k-point): 8 s (36 k-points) and 13 s (4×4×4 k-mesh) on 16 vCPUs.", "HSE06+SOC single point with band energies (9 atoms, 36 k-points, bands at 1 k-point): 53 s on 16 vCPUs (Intel Xeon).", "Together these used 20 vCPU-minutes."]}}